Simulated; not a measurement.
{"formula": "K3PdSc2O6", "space_group": "C2/m", "property": "effective masses", "method": {"name": "r²SCAN without spin–orbit coupling or phonons, as the bare bands' conductivity masses, averaged over each edge's carriers at 300 K", "program": "The DFT code and BoltzTraP2 26.3.1"}, "notes": ["A carrier's mass is the harmonic mean over directions.", "The distance to the next band is the least at one k-point, among the states within 0.1 eV of the edge.", "The moments are held in their order, which a real crystal may have lost at 300 K. Another order, even of nearly the same energy, can halve or double a heavy mass.", "Values are capped at 50 mₑ. A heavier mass is only rough, and the interpolation's noise can make it far too light.", "The remaining notes are on the crystal's structure and ground state.", "r²SCAN can choose the wrong magnetic order, or give one to a crystal that really has none."], "caution": "Some of these results are doubtful; see the notes after them.", "structure": {"cell": {"a": 5.665, "b": 9.464, "c": 6.404, "beta": 108.39}, "sites": [["K", "2a", 0, 0, 0], ["K", "4g", 0, 0.3352, 0], ["Pd", "2d", 0, 0.5, 0.5], ["Sc", "4h", 0, 0.1641, 0.5], ["O", "4i", 0.2041, 0, 0.6946], ["O", "8j", 0.2246, 0.335, 0.6753]], "relaxed_in": "r²SCAN", "starting_structure": "a calculated one from the Alexandria database"}, "values": {"electron_mass_mₑ": 22, "electron_masses_by_direction_mₑ": {"along a": 12, "along b": 20, "normal to the ab plane": "over 50"}, "electron_density_of_states_mass_mₑ": 15, "effective_density_of_conduction_states_at_300_K_per_cm3": 1.4e+21, "distance_to_the_next_conduction_band_of_its_spin_eV": 0.0, "hole_mass_mₑ": 24, "hole_masses_by_direction_mₑ": {"at 3° from a": 11, "along b": 32, "at 3° from the normal to the ab plane": "over 50"}, "hole_density_of_states_mass_mₑ": 13, "effective_density_of_valence_states_at_300_K_per_cm3": 1.2e+21, "distance_to_the_next_valence_band_of_its_spin_eV": 0.75}, "ground_state": {"method": "r²SCAN", "program": "dft", "energy_above_hull_meV_per_atom": 51, "magnetic_order": "antiferromagnetic"}, "notes_on_the_results": {"notes": ["Electrons: 11.6 mₑ along a, 19.8 along b and 1400 normal to the ab plane, with a harmonic mean of 21.9. Their density-of-states mass, with all bands and valleys, is 14.9 mₑ. At the edge's own wavevector, the next band of its spin lies 0.12 eV higher. Among the states within 0.1 eV of the edge, that vertical distance falls to zero.", "Holes: 11.3 mₑ at 3° from a, 32.0 along b and 320 at 3° from the normal to the ab plane, with a harmonic mean of 24.5. Their density-of-states mass, with all bands and valleys, is 13.1 mₑ. At the edge's own wavevector, the next band of its spin lies 1.11 eV lower. Among the states within 0.1 eV of the edge, that vertical distance falls to about 0.75 eV.", "The gap of these bands, 1.22 eV, is well under HSE06's, 2.52, so their edges may be other states than the real ones, or have other shapes.", "The magnetic cell is twice as large as the crystal's primitive cell. That folds the bands, so the next band can be the same one, brought from another wavevector.", "The remaining notes are on the crystal's structure and ground state.", "Without a U, the gap in r²SCAN of a compound with moments on an open d shell can be several times too narrow."], "on_the_method": {"known_error": "We have no test on magnets or on bands as narrow as its electrons' and holes', whose masses depend strongly on the functional, and whose real carriers often hop as small polarons."}}, "run_times": {"this_property": ["r²SCAN single point with band energies, 5 runs (24 atoms, 147 k-points, spin-polarised): from 28 s (bands at 1 k-point) to 1.7 min (bands at 320 k-points) on 16 vCPUs (Intel Xeon), summing to 5.8 min.", "BoltzTraP2, band interpolation and Boltzmann transport (24 atoms, 8 bands, 107 irreducible k-points): 4 s on 4 vCPUs (Intel Xeon).", "Together these used 92 vCPU-minutes."]}}